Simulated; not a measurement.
{"series": "ZrO2 with 2 Sc on cation sites and 1 anion vacancy, in a cell of 32 formula units, as a (111) film", "what_changes": "the strain", "about": "These values are gathered from the members' own records, and the series may have further members that aren't given here. A pair of members is compared in the methods that have both. The methods disagree on it if two put it in opposite orders, each by more than any stated margin, and it's otherwise too close to tell if one is within that margin. Signs are counted likewise. A percentage is null where the mean size is within the margin. Agreement between methods doesn't show that they're right.", "quantities": [{"quantity": "the monoclinic (P2₁/c) phase's energy over that of the polar phase in the film's named orientation, in meV per formula unit"}, {"quantity": "the tetragonal (P4₂/nmc) phase's energy over that of the polar phase in the film's named orientation, in meV per formula unit"}, {"quantity": "the best-oriented polar phase's energy over that of the polar phase in the film's named orientation, in meV per formula unit"}, {"quantity": "the polar phase's gap, in eV", "methods_and_checks": ["DFT, from structures that the learned potential PET-MAD proposed. Each semilocal functional has its own relaxations, and any other method is a single point on those of r²SCAN+rVV10. A film is a bulk cell, strained from its own composition's stress-free polar phase. The gap counts a defect's level. The nearest checks against measurements follow. The HSE06 gap, against a film of Hf0.5Zr0.5O2: 6% too high on 1 value (mark 10%). This met our marks."], "agreement": {"margin": 0.03, "all methods": {"on_each_pair's_order": {"agree": 15, "disagree": 0, "too_close_to_tell": 6}}, "r²SCAN against r²SCAN+rVV10": {"on_each_pair's_order": {"agree": 15, "disagree": 0, "too_close_to_tell": 6}, "mean_difference": 0.0757, "mean_absolute_difference_as_percent_of_the_mean_size": 2.0}, "PBEsol against r²SCAN+rVV10": {"on_each_pair's_order": {"agree": 15, "disagree": 0, "too_close_to_tell": 6}, "mean_difference": -0.384, "mean_absolute_difference_as_percent_of_the_mean_size": 10.1}, "LDA against r²SCAN+rVV10": {"on_each_pair's_order": {"agree": 15, "disagree": 0, "too_close_to_tell": 6}, "mean_difference": -0.421, "mean_absolute_difference_as_percent_of_the_mean_size": 11.1}, "HSE06 against r²SCAN+rVV10": {"on_each_pair's_order": {"agree": 15, "disagree": 0, "too_close_to_tell": 6}, "mean_difference": 1.13, "mean_absolute_difference_as_percent_of_the_mean_size": 29.6}}}, {"quantity": "the barrier to uniform reversal by the tetragonal structure, in meV per formula unit"}, {"quantity": "the barrier to uniform reversal across the cation planes, in meV per formula unit"}, {"quantity": "the barrier on the lowest free path found, in meV per formula unit"}, {"quantity": "the polarisation that reverses by the tetragonal structure, in μC/cm²", "methods_and_checks": ["DFT, from structures that the learned potential PET-MAD proposed. Each semilocal functional has its own relaxations, and any other method is a single point on those of r²SCAN+rVV10. A film is a bulk cell, strained from its own composition's stress-free polar phase. The nearest checks against measurements follow, for r²SCAN+rVV10. The polarisation by the tetragonal route, against spontaneous ones inferred from Y-doped HfO2 films: 12% off on 3 values (mark 20%). This met our marks. That polarisation, against √3 times the remanent one of (111) HfO2 films with Ce, Y or Zr: 2.1 times as large on 5 values (mark 20%); the changes are 46% off; 2 of 2 go the right way. This missed our marks. A remanent value counts only the part of a film that is polar and switches."]}, {"quantity": "the polarisation that reverses across the cation planes, in μC/cm²", "methods_and_checks": ["DFT, from structures that the learned potential PET-MAD proposed. Each semilocal functional has its own relaxations, and any other method is a single point on those of r²SCAN+rVV10. A film is a bulk cell, strained from its own composition's stress-free polar phase. The nearest checks against measurements follow, for r²SCAN+rVV10. The polarisation by the tetragonal route, against spontaneous ones inferred from Y-doped HfO2 films: 12% off on 3 values (mark 20%). This met our marks. That polarisation, against √3 times the remanent one of (111) HfO2 films with Ce, Y or Zr: 2.1 times as large on 5 values (mark 20%); the changes are 46% off; 2 of 2 go the right way. This missed our marks. A remanent value counts only the part of a film that is polar and switches."]}]}